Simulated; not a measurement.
{"formula": "Ni4Pd5", "space_group": "Immm", "property": "magnetocrystalline anisotropy and orbital moments", "method": {"name": "r²SCAN with spin–orbit coupling, in the projected form, by second variation, summed by tetrahedra, without the spins' canting", "program": "dft", "known_error": "On 20 ferromagnetic metals in our tests, given their measured structures and orders, it had the measured easy direction for 16 and the anisotropy constant within a factor of two for 10, but another order can reverse its sign. r²SCAN has no unique form for spins that can tilt. On 60 random magnets with small cells, in the DFT code but with smearing, older PAW data and coarser k-meshes, the spin–orbit part in its multicollinear form, which we trust less, differed from the projected form's by a median of 21%, and had the other sign for 6."}, "notes": ["The anisotropy is for 0 K, and includes the dipolar energy. We haven't tested the orbital moments against measurements.", "An element's sites are numbered as they come in the structure.", "The remaining notes are on the crystal's structure and ground state.", "r²SCAN can give a metal moments that are too large, or that the real one lacks, and can choose the wrong order."], "caution": "Some of these results are doubtful; see the notes after them.", "values": {"anisotropy_constant_MJ_per_m3": 0.069, "anisotropy_energy_meV_per_magnetic_atom": 0.013, "easy_axis": "b", "hard_axis": "a", "direction_is_clear_of_the_k_point_error": false, "spin_magnetisation_T": 0.53, "orbital_moments_μB": {"spins along b": {"Ni": 0.071, "Pd1": 0.032, "Pd2": 0.026, "Pd3": 0.023}, "spins along c": {"Ni": 0.073, "Pd1": 0.034, "Pd2": 0.027, "Pd3": 0.025}}}, "structure": {"cell": {"a": 2.711, "b": 8.082, "c": 10.902}, "sites": [["Ni", "8l", 0, 0.3265, 0.3345], ["Pd", "2a", 0, 0, 0], ["Pd", "4g", 0, 0.331, 0], ["Pd", "4i", 0, 0, 0.3164]], "relaxed_in": "r²SCAN", "starting_structure": "a calculated one from the Alexandria database"}, "ground_state": {"method": "r²SCAN", "program": "dft", "energy_above_hull_meV_per_atom": 30, "magnetic_order": "ferromagnetic"}, "notes_on_the_results": {"notes": ["Spin–orbit coupling is added to the collinear state by second variation. In r²SCAN the spin moments within atomic spheres are Ni 1.08, Pd1 0.28, Pd2 0.31, Pd3 0.30 μB. The magnetic atoms are taken to be those of Ni.", "The easiest direction comes out as b. Spins along c cost 0.0129 meV per magnetic atom more, and along a, the hardest, 0.0587. The barrier between the first two is K = 0.069 MJ/m³, to within about 0.094 from the k-points and how they are summed. K is too near its error, so which direction is easier isn't settled.", "In meV per magnetic atom, the energy along c less that along b is made of +0.0097 from spin–orbit coupling in second variation with smearing, +0.0029 from removing the smearing and +0.0004 from the dipolar fields between the atoms (without a sample's shape). Half the change in each element's spin–orbit energy is Ni −0.1275, Pd +0.1420. That splits what two elements cause together equally between them, and would add up to the first part if second order were exact.", "Orbital moments are means over a site's atoms, projected on orthogonalised (Löwdin) atomic orbitals, in second variation, and positive where parallel to the atom's spin.", "The anisotropy field 2|K|/M would be 0.328 T and the hardness 0.55, but no field, magnetic hardness or energy product is given as a value, since K's sign isn't settled.", "The elements' parts nearly cancel, so second variation may be far off a self-consistent result.", "The dipolar part is summed over the spin density of the run without spin–orbit coupling. It leaves out each atom's field on itself, taking an atom to be all the points that lie nearest to it. With touching spheres as the atoms, it would be +0.0003 meV per magnetic atom, in place of +0.0004.", "In its projected form, r²SCAN sees the spin density only along the direction that is being tested, so a tilt of the spins away from that direction has no exchange field. Symmetry lets the spins cant when they lie along some of these directions. The projected form leaves out the energy of that canting, which can exceed the whole anisotropy, and reverse its sign.", "The finest k-mesh has 10,125 points. The directions' energies are summed on it by tetrahedra, which have no smearing but converge more slowly with the k-mesh. The density, the spin and orbital moments and the elements' shares have a Gaussian smearing of 0.1 eV. The PAW data and the cutoff, of 528 eV, are the defaults of the DFT code."]}, "run_times": {"this_property": ["r²SCAN single point (9 atoms, 375 k-points, spin-polarised): 27 s on 8 vCPUs (Intel Xeon).", "NumPy and SciPy, dipolar sum over the spin density: 4 s on 8 vCPUs (Intel Xeon).", "r²SCAN single point with force-theorem magnetic anisotropy, continued from the converged state, 2 runs (9 atoms, 375 k-points, spin-polarised): 2.7 min (3,000-point k-mesh for the non-self-consistent bands) and 12 min (10,125-point k-mesh for the non-self-consistent bands) on 8 vCPUs (Intel Xeon).", "Together these used 2.0 vCPU-hours."]}}